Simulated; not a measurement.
{"property": "core-level binding energies and their shifts (XPS)", "surface": "bare InP(110)", "species": "Hf(NMe2)4 (tetrakis(dimethylamido)hafnium), adsorbed whole. Its Hf is bonded to 1 P of the surface; 2 of its N are each bonded to 1 In of the surface.", "structure_from": "r²SCAN+rVV10 in our DFT code relaxed it, after a search with a learned potential. It's the lowest structure found in which the adsorbate stays whole, and its reactions, which may lead lower, weren't searched for. In that functional it lies at -2.12 eV from the clean slab and the free adsorbate.", "series": ["Core levels after adsorption of compounds of Hf on bare InP(110), changing the ligands", "Core levels after adsorption of the compounds M(NMe2)4 on bare InP(110), changing the central atom M", "Core levels after adsorption of Hf(NMe2)4 on the bare (110) faces of zinc-blende semiconductors, changing the compound"], "slab": "The slab was cut from the bulk crystal, with 5 atomic layers and a bare, relaxed back. The lowest 2 are held. Here its cell has 30 In, 30 P, Hf, 8 C, 4 N and 24 H in all, on 1.47 nm², which makes 0.68 of the added species per nm².", "definition": "A binding energy is the energy that takes one electron out of that atom's core shell, with the other electrons relaxed and the nuclei held, as in the main line of an X-ray photoelectron spectrum (XPS). It counts from the clean face's vacuum level, with the substrate's own lines held where they are on the clean face, as spectra are aligned in practice. A measured spectrum counts from the sample's Fermi level, and so lies several eV lower, so it's the distances between the lines here, the substrate's included, that compare with one. A shift is this line less the other, so that a positive one is a higher binding energy. Its initial-state part is the change in the depth of the shell's Kohn–Sham level without a hole, and its final-state part is the rest, which is negative where the hole is better screened. Satellites, multiplets and vibrations are left out.", "method": "Plane-wave PAW DFT in VASP 6.6.1, in r²SCAN, HSE06 and PBEsol, all on that one structure, with a cutoff of 450 eV, real-space projectors, Gaussian smearing of 0.05 eV, a shifted 2×2 mesh, and the Coulomb kernel cut off across the vacuum. The PAW files are In_d, P_GW, Hf_sv_GW, C, N_GW and H. Each energy is the difference of two self-consistent total energies, with and without the hole (ΔSCF). The hole is spherical and has no spin, and the rest of the core is frozen. The runs have no spin. The electron leaves the slab. Our own classical correction turns the thin slab, with a hole in every cell, into a thick solid with one hole. It treats the hole as a charge in a layered dielectric (after Komsa and Pasquarello, Phys. Rev. Lett. 110, 095505, 2013), whose permittivity is the slab's own answer to a field in r²SCAN. With a hole the bands' fillings are held, with few or no empty bands, so VASP's warnings of too few bands and of their order are expected. The energy is minimised until a step gains under 3 meV, or for at most 16 steps (twice, if those still gain over 30), in PBEsol from the ground state's orbitals, and then in each other functional from the last one's. That aims at the state which grows out of the ground state, though where the hole pulls an empty level down, electrons can drift into it. HSE06 took one point of that mesh, plus r²SCAN's change from there to the whole mesh. Charges are Bader's, from critic2, and count the hole's own. They're only a rough guide to a shift, since a hole makes its atom's basin swell, and the border between two atoms of one element moves easily. So a species' gain of Bader electrons overstates what the hole draws from the slab, most of all where its atom is bonded to the surface. A bond here is a distance within about 0.4 Å of the sum of two covalent radii.", "scale": "The calculation gives only differences, so each functional is made to match one measured line of each element, which no shift depends on: Hf 4f7/2 at 14.2 eV from the Fermi level in hafnium (as given by the X-Ray Data Booklet), with HSE06 made to match r²SCAN on HfCl4 gas instead; N 1s at 405.52 eV in NH3 gas (as given by Jana and Herbert, 2023); C 1s at 290.84 eV in CH4 gas (as given by Wang and Chong, 2025); In 3d5/2 at 443.9 eV from the Fermi level in indium (as given by the X-Ray Data Booklet), with HSE06 made to match r²SCAN on InMe3 gas instead; P 2p3/2 at 137.04 eV in PH3 gas (our estimate from the 136.87 eV of Perry et al., 1974, on a later calibration). ", "known_errors": "Our lab check was on bare and ended faces of Si, Ge, diamond and SiC, small organic molecules on Si and Ge, and bare III–V faces. r²SCAN missed 31 measured shifts between two lines of one element in one sample by 0.12 eV on average, or 25% of their mean size (HSE06 by 0.12 eV and PBEsol by 0.14 eV), and by 0.6 at most, and had the right sign in 24 of the 25 of 0.2 eV or more. It missed 6 distances between lines of unlike elements by 0.17 eV on average, or 0.06% (HSE06 by 0.16 eV and PBEsol by 0.24 eV), and by 0.3 at most. In a change of those from one species or surface to another it missed by 0.23 eV, or 25% of the changes' mean size. That met our own marks. It had no case like this one, with such a species on this sort of substrate, so these values' errors may be larger. A transition metal's own line in a compound is less sure: r²SCAN missed 6 measured shifts of Ti, Cr, Fe and Co between gases by 0.45 eV on average, or 18% (HSE06 by 0.30 eV). The scale of Hf and In is set in a metallic crystal, and carries over to other materials less well. On such scales r²SCAN's binding energies of gases were off from measurements by -0.1 to +0.1 eV for Sn, -1.2 to -0.3 eV for Ti, -1.1 to -0.3 eV for Cr, +0.3 to +0.4 eV for Fe and +0.2 to +0.9 eV for Co (at most 0.3%), and no other element was tested. A distance between such a line and another element's has that error too, and shifts between like compounds should be surer. On the molecules by which we chose the PAW files, r²SCAN's shifts differed on average from those of all-electron PySCF, whose whole core relaxes, by 0.04 eV for Hf (2%; 3 molecules; 0.25 eV in the final-state part alone), 0.04 eV for N (1%; 8 molecules; 0.02 eV in the final-state part alone), 0.05 eV for C (1%; 10 molecules; 0.03 eV in the final-state part alone), 0.04 eV for In (2%; 3 molecules; 0.08 eV in the final-state part alone) and 0.25 eV for P (7%; 6 molecules; 0.10 eV in the final-state part alone). In tests on a few insulators and semiconductors, a line moved by 0.03 eV on average and 0.16 at most with the holes twice as far apart, at the same coverage (21 holes, in PBEsol); by 0.03 eV on average and 0.10 at most with a thicker slab (9 holes, in PBEsol); by 0.01 eV on average and 0.08 at most with a finer k-mesh (15 holes, in PBEsol); by 0.03 eV on average and 0.13 at most with a cutoff of 600 eV and exact projectors (9 holes, in r²SCAN). Between our thin slabs of one compound, the distance of the substrate's own lines from each other varies by up to about 0.4 eV (0.7 in SrTiO₃). No shift of a surface species from a free molecule was checked against measurements, and such a one also has the error of the face's vacuum level. The lines are for this coverage, and include the field of the species in the other cells. In three PBEsol tests outside metals, a quarter of the coverage moved a line by 0.14 to 0.37 eV, or 14 to 27% of the species' change to the vacuum level. A line also depends on its structure: bonds 0.02 Å shorter moved one molecule's Hf 4f by 0.22 eV.", "substrate": {"about": "Its own lines are of a hole on one atom near the clean slab's middle, which is only 4 Å under its outermost atoms, moved by their initial-state shifts to the mean of that element's atoms there.", "binding_energy_eV": {"In 3d5/2": {"r²SCAN": 449.21, "HSE06": 449.18, "PBEsol": 449.12}, "P 2p3/2": {"r²SCAN": 133.32, "HSE06": 133.34, "PBEsol": 133.51}}, "electronic_permittivity_in_the_slab's_middle_in_r²SCAN": 10.0, "change_of_the_vacuum_level_from_the_clean_face's_in_r²SCAN_eV": -0.97}, "lines": [{"line": "Hf 4f7/2", "atom": "Hf1", "which_is": "Hf in Hf(NMe2)4, bonded to 4 N, and to P of the surface", "atoms_like_it_with_itself": 1, "bond_lengths_ang": {"N": [2.01, 2.05, 2.17, 2.19], "surface P": [2.84]}, "height_over_the_clean_face's_outermost_heavy_atom_ang": 2.4, "binding_energy_eV": {"r²SCAN": 20.78, "HSE06": 20.75, "PBEsol": 20.45}, "shifts": [{"from": "free Hf(NMe2)4's Hf bonded to 4 N", "eV": {"r²SCAN": 0.59, "HSE06": 0.56, "PBEsol": 0.53}, "initial-state_part_in_r²SCAN_eV": 2.01, "final-state_part_in_r²SCAN_eV": -1.42}], "in_r²SCAN": {"bader_charge_without_and_with_the_hole_e": [2.31, 2.25], "species'_gain_of_bader_electrons_with_the_hole": 0.34, "correction_for_the_hole's_images_already_included_eV": 2.59}}, {"line": "N 1s", "atom": "N2", "which_is": "N in Hf(NMe2)4, bonded to 2 C and Hf, and to In of the surface", "atoms_like_it_with_itself": 2, "bond_lengths_ang": {"C": [1.47, 1.47], "Hf": [2.17], "surface In": [2.29]}, "height_over_the_clean_face's_outermost_heavy_atom_ang": 1.7, "binding_energy_eV": {"r²SCAN": 403.37, "HSE06": 403.41, "PBEsol": 403.51}, "shifts": [{"from": "free Hf(NMe2)4's N bonded to 2 C and Hf", "eV": {"r²SCAN": 0.41, "HSE06": 0.41, "PBEsol": 0.38}, "initial-state_part_in_r²SCAN_eV": 2.04, "final-state_part_in_r²SCAN_eV": -1.63}], "in_r²SCAN": {"bader_charge_without_and_with_the_hole_e": [-1.3, -1.22], "species'_gain_of_bader_electrons_with_the_hole": 0.26, "correction_for_the_hole's_images_already_included_eV": 2.45}}, {"line": "C 1s", "atom": "C3", "which_is": "C in Hf(NMe2)4, bonded to 3 H and N", "atoms_like_it_with_itself": 8, "bond_lengths_ang": {"H": [1.09, 1.1, 1.1], "N": [1.47]}, "height_over_the_clean_face's_outermost_heavy_atom_ang": 1.9, "binding_energy_eV": {"r²SCAN": 290.4, "HSE06": 290.39, "PBEsol": 290.33}, "shifts": [{"from": "free Hf(NMe2)4's C bonded to 3 H and N (the mean of 8 such atoms, at 290.92 eV in r²SCAN, which lie from 290.85 to 290.98)", "eV": {"r²SCAN": -0.51, "HSE06": -0.55, "PBEsol": -0.56}, "initial-state_part_in_r²SCAN_eV": 1.1, "final-state_part_in_r²SCAN_eV": -1.61}], "in_r²SCAN": {"bader_charge_without_and_with_the_hole_e": [0.31, -0.8], "species'_gain_of_bader_electrons_with_the_hole": 0.18, "range_of_the_like_atoms'_initial-state_shifts_from_this_one_eV": [-0.22, 0.23], "correction_for_the_hole's_images_already_included_eV": 2.45}}, {"line": "N 1s", "atom": "N4", "which_is": "N in Hf(NMe2)4, bonded to 2 C and Hf", "atoms_like_it_with_itself": 2, "bond_lengths_ang": {"C": [1.45, 1.45], "Hf": [2.05]}, "height_over_the_clean_face's_outermost_heavy_atom_ang": 4.2, "binding_energy_eV": {"r²SCAN": 402.9, "HSE06": 402.88, "PBEsol": 403.08}, "shifts": [{"from": "free Hf(NMe2)4's N bonded to 2 C and Hf", "eV": {"r²SCAN": -0.06, "HSE06": -0.12, "PBEsol": -0.05}, "initial-state_part_in_r²SCAN_eV": 1.21, "final-state_part_in_r²SCAN_eV": -1.27}], "in_r²SCAN": {"bader_charge_without_and_with_the_hole_e": [-1.27, -1.19], "species'_gain_of_bader_electrons_with_the_hole": 0.24, "range_of_the_like_atoms'_initial-state_shifts_from_this_one_eV": [0.0, 0.06], "correction_for_the_hole's_images_already_included_eV": 2.78}}, {"line": "In 3d5/2", "atom": "In5", "which_is": "surface In bonded to 3 P, and to N of the species", "atoms_like_it_with_itself": 2, "bond_lengths_ang": {"P": [2.51, 2.55, 2.56], "species N": [2.29]}, "height_over_the_clean_face's_outermost_heavy_atom_ang": -0.4, "binding_energy_eV": {"r²SCAN": 449.15, "HSE06": 449.13, "PBEsol": 449.04}, "shifts": [{"from": "the substrate's own line", "eV": {"r²SCAN": -0.07, "HSE06": -0.05, "PBEsol": -0.08}, "initial-state_part_in_r²SCAN_eV": -0.24, "final-state_part_in_r²SCAN_eV": 0.17}], "in_r²SCAN": {"bader_charge_without_and_with_the_hole_e": [0.99, 1.15], "range_of_the_like_atoms'_initial-state_shifts_from_this_one_eV": [0.0, 0.06], "correction_for_the_hole's_images_already_included_eV": 2.24}}, {"line": "P 2p3/2", "atom": "P6", "which_is": "surface P bonded to 3 In, and to Hf of the species", "atoms_like_it_with_itself": 1, "bond_lengths_ang": {"In": [2.52, 2.53, 2.55], "species Hf": [2.84]}, "height_over_the_clean_face's_outermost_heavy_atom_ang": -0.1, "binding_energy_eV": {"r²SCAN": 132.92, "HSE06": 132.94, "PBEsol": 133.13}, "shifts": [{"from": "the substrate's own line", "eV": {"r²SCAN": -0.4, "HSE06": -0.4, "PBEsol": -0.38}, "initial-state_part_in_r²SCAN_eV": -0.59, "final-state_part_in_r²SCAN_eV": 0.19}], "in_r²SCAN": {"bader_charge_without_and_with_the_hole_e": [-1.08, -1.02], "correction_for_the_hole's_images_already_included_eV": 2.24}}], "agreement_of_the_functionals": {"shifts_whose_sign_they_agree_on": 4, "shifts_whose_sign_they_disagree_on": 0, "other_shifts_within_0.1_eV_of_zero_in_one_or_more": 2, "their_mean_span": "0.04 eV, or 12% of the shifts' mean size"}, "clean_face's_top_atoms'_binding_energies_in_r²SCAN_eV": ["P bonded to 3 In, 0.0 Å deep: 133.15", "In bonded to 3 P, 0.7 Å deep: 449.51"], "structure": {"about": "In Å, with z along the outward normal. The atoms with lines are numbered, and the rest of the species and the slab's nearest atoms follow.", "cell_ang": [[12.486, 0.0, 0.0], [0.0, 11.772, 0.0], [0.0, 0.0, 26.0]], "atoms": ["Hf1 0.00 0.00 0.00", "N2 -1.83 -0.91 -0.71", "C3 2.48 -2.15 -0.52", "N4 -0.07 -0.93 1.83", "In5 -2.06 -0.05 -2.82", "P6 0.09 1.30 -2.53", "C -1.43 -2.32 -0.85", "C -3.04 -0.82 0.11", "H -1.42 -2.83 0.11", "H -2.09 -2.87 -1.53", "H -0.42 -2.39 -1.29", "H -3.87 -1.37 -0.35", "H -3.35 0.22 0.21", "H -2.85 -1.24 1.10", "C 2.86 0.04 0.34", "N 1.99 -0.77 -0.52", "H 3.91 -0.02 0.02", "H 2.59 1.10 0.29", "H 2.79 -0.30 1.38", "H 1.82 -2.81 -1.09", "H 2.58 -2.55 0.49", "H 3.47 -2.21 -0.99", "C -1.30 2.66 0.35", "N -0.21 1.82 0.82", "C 0.67 2.54 1.72", "H -1.89 3.04 1.19", "H -1.98 2.10 -0.31", "H -0.92 3.51 -0.24", "H 1.41 1.86 2.16", "H 1.21 3.35 1.20", "H 0.11 3.00 2.54", "C 0.31 -2.31 2.06", "C -0.54 -0.35 3.08", "H 0.59 -2.82 1.14", "H 1.16 -2.38 2.76", "H -0.52 -2.88 2.51", "H -0.87 0.68 2.93", "H -1.38 -0.92 3.48", "H 0.25 -0.36 3.84", "In 2.23 -0.04 -2.74", "P -4.10 1.37 -2.44", "In 0.12 2.53 -4.73", "P -1.95 -1.87 -4.61", "P 0.17 -4.82 -2.42", "P -4.03 -4.72 -2.40", "P 4.31 1.35 -2.43", "P 4.32 -4.74 -2.40", "In -1.96 -5.96 -3.08", "In 0.14 -3.37 -4.57"]}, "run_times": ["the ground state of a slab in VASP, in PBEsol and then r²SCAN, with its answer to a field (97 atoms): 2,690 s on 16 vCPUs (Intel Xeon).", "the ground state of a slab in VASP, in PBEsol and then r²SCAN and then HSE06 (97 atoms): 3,220 s on 16 vCPUs (AMD EPYC).", "a core hole of a slab in VASP, in PBEsol and then r²SCAN, 6 runs (97 atoms): 740 to 943 s each on 16 vCPUs (AMD EPYC, Intel Xeon).", "a core hole of a slab in VASP, in PBEsol and then r²SCAN and then HSE06, 6 runs (97 atoms): 1,737 to 2,547 s each on 16 vCPUs (AMD EPYC, Intel Xeon)."]}